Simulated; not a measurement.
{"formula": "CaNi3Ge2", "space_group": "P6/mmm", "property": "orbital make-up of the electronic states", "method": {"name": "r²SCAN, with Löwdin's projections of the states", "program": "our DFT code", "known_error": "In our tests on 61 crystals, our DFT code and VASP agreed within 0.05 eV on a centre and 1 point on a share nine times in ten, but another choice of orbitals often changes a share by 10 to 60% of itself, and typically moves a centre by 0.1 eV, or by 0.3 for an early metal's d and 0.7 for a metal's p."}, "notes": ["Our DFT code projects the states on free atoms' orbitals, made orthogonal by Löwdin's method, and our own script averages over energy, so counts and shares are approximate.", "A shell's centre is the mean energy of the middle 80% of its filled states, over all its element's atoms, and its marks are the means around their 10% and 90% points. Its count includes its share of the bonds, so a formally empty shell has one too.", "Energies are from the Fermi level, and states are counted down to −12 eV, or −17 for Ge 4s and Ge 4p. A shell may have gaps between its marks, so its centre is a mean and needn't be a level. Weight in a distant band can pull a mark far out, and the centre too.", "Densities of states are of both spins, and are converged to about 5%, except beside narrow peaks and in dips. Those at the Fermi level are averaged over about 0.1 eV, so beside a steep edge they take in its tail.", "The rest of the states lies in shells that aren't named, such as most elements' outer s, or in no orbital, as between the atoms. Most metals' empty p shells aren't projected on, so their neighbours' counts and shares take in part of that weight.", "The empty d shell of Ca is projected on for the shares, and not for the counts.", "The d shell of Ca is wide enough to take in part of the neighbours' states, so its weight at the Fermi level can be too high."], "caution": "The crystal's structure or ground state is in some doubt; see the notes after the results.", "values": {"filled_shells": {"Ni 3d": {"electrons_per_atom": 8.9, "centre_eV": -2.12, "lower_mark_eV": -3.7, "upper_mark_eV": -1.1}, "Ge 4s": {"electrons_per_atom": 1.5, "centre_eV": -9.53, "lower_mark_eV": -11.5, "upper_mark_eV": -4.4}, "Ge 4p": {"electrons_per_atom": 3.2, "centre_eV": -4.03, "lower_mark_eV": -6.9, "upper_mark_eV": -1.1}}, "states_at_the_fermi_level_per_eV_per_atom": 0.71, "mean_states_per_eV_per_atom_in_ranges_from_the_fermi_level": {"−1.5 to 0 eV": 0.88, "−0.3 to 0 eV": 0.74, "0 to 0.3 eV": 0.51, "0 to 1.5 eV": 0.43}, "shares_at_the_fermi_level_percent": {"Ni 3d": 50, "Ge 4p": 19, "Ca 3d": 10, "Ge 4s": 2, "the rest": 18}, "states_at_the_fermi_level_per_eV_per_atom_of_its_element": {"Ca 3d": 0.44, "Ni 3d": 0.72, "Ge 4s": 0.053, "Ge 4p": 0.41}}, "structure": {"cell": {"a": 5.297, "c": 3.669}, "sites": [["Ca", "1a", 0, 0, 0], ["Ni", "3g", 0.5, 0, 0.5], ["Ge", "2c", "1/3", "2/3", 0]], "relaxed_in": "r²SCAN", "starting_structure": "a calculated one from the Alexandria database"}, "ground_state": {"method": "r²SCAN", "program": "our DFT code", "energy_above_hull_meV_per_atom": 41, "magnetic_order": "none"}, "notes_on_the_results": {"notes": ["Within 1.5 eV of the Fermi level the density of states, per eV and atom and averaged over about 0.1 eV, is highest (2.60) at the lower end of that range. Within 1.5 eV of the Fermi level it is lowest (0.25) at −0.55 eV.", "The remaining notes are on the crystal's structure and ground state.", "The crystal lies 41 meV per atom above another structure of this formula, one built by analogy with a form of SrNi₃Ge₂, in space group P6_3/mmc."]}, "run_times": {"this_property": ["Our DFT code, r²SCAN single point with density of states, 2 runs (6 atoms, 640 k-points, 3,528-point k-mesh for the density of states): 19 s each on 4 vCPUs (AMD EPYC).", "Of these, the runs added for the analysis of the shells (methods run: r²SCAN) used 76 vCPU-seconds.", "Of these, the runs added for the analysis of the Fermi level (methods run: r²SCAN) used 76 vCPU-seconds.", "A calculation may also rest on runs that weren't added for it."]}}